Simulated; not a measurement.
{"formula": "La2CuAlS5", "space_group": "Cmc2_1", "property": "Pockels effect", "method": {"name": "r²SCAN perturbation theory for χ⁽²⁾, the Raman tensors, the Born charges and the vibrations at Γ, in a clamped cell at 0 K and at low optical frequency", "program": "The DFT code, with our own scripts for combining those by Veithen, Gonze and Ghosez's formula", "known_error": "In our tests on three crystals whose gaps in r²SCAN are under 1.5 eV, CdSe's r was 0.9 times the measured one, GaAs's 1.4 times, and CuCl's had the wrong sign."}, "notes": ["r is in Voigt's notation, with x, y and z along a, b and c. Symmetry gives the entries that aren't listed, and all change sign in the inverted crystal.", "Each largest value is over all polarisations of the light and directions of the field. The field's sense, which isn't given, is the one that makes r positive, and its parts' signs follow that.", "A field E changes the refractive index n by −n³rE/2.", "Copper's filled 3d levels lie too high in r²SCAN, which often makes the gap far too narrow, so the electrons' response may be several times too large.", "The remaining notes are on the crystal's structure and ground state.", "r²SCAN puts Cu's and Ag's filled d levels too high, so such a compound's gap is typically 0.6 to 1.1 eV too narrow, and can close."], "values": {"largest_r_pm_per_V": 1.78, "largest_n3r_pm_per_V": 34.6, "largest_n3r_over_the_permittivity_along_the_field_pm_per_V": 1.59, "of_the_largest_r": {"light_polarised": "along c", "field": "along c", "electrons_part_pm_per_V": -0.1, "ions_part_pm_per_V": 1.88, "clamped_permittivity_along_the_field": 21.8, "vibrations_that_give_most": [{"frequency_cm-1": 140, "part_pm_per_V": 0.78, "kinetic_energy": "62% on La and 26% on S"}, {"frequency_cm-1": 208, "part_pm_per_V": 0.43, "kinetic_energy": "82% on S"}, {"frequency_cm-1": 277, "part_pm_per_V": -0.41, "kinetic_energy": "60% on S and 33% on Al"}]}, "r_pm_per_V": {"r33": 1.78, "r23": 1.25, "r13": -0.97, "r42": 0.32, "r51": 0.16}, "electrons_parts_pm_per_V": {"r33": -0.1, "r23": -0.39, "r13": -0.53, "r42": -0.39, "r51": -0.54}, "ions_parts_pm_per_V": {"r33": 1.88, "r23": 1.64, "r13": -0.44, "r42": 0.71, "r51": 0.71}, "refractive_indices_for_light_polarised": {"along a": 2.717, "along b": 2.68, "along c": 2.687}}, "structure": {"cell": {"a": 3.991, "b": 17.136, "c": 11.165}, "sites": [["La", "4a", 0, 0.1146, 0], ["La", "4a", 0, 0.12, 0.3807], ["Cu", "4a", 0, 0.2436, 0.5925], ["Al", "4a", 0, 0.4058, 0.2127], ["S", "4a", 0, 0.0414, 0.6376], ["S", "4a", 0, 0.3057, 0.3497], ["S", "4a", 0, 0.3107, 0.0467], ["S", "4a", 0, 0.3573, 0.6876], ["S", "4a", 0, 0.4915, 0.3892]], "relaxed_in": "r²SCAN", "starting_structure": "a calculated one from the Alexandria database"}, "ground_state": {"method": "r²SCAN", "program": "dft", "energy_above_hull_meV_per_atom": 41, "magnetic_order": "none"}, "notes_on_the_results": {"notes": ["The electrons' response keeps r²SCAN's own gap, which is about 1.4 eV on its k-mesh, though a mesh can miss the band edges. The cell is clamped, as above its acoustic resonances, so the part that a piezoelectric strain adds is left out.", "The product n³r is largest for about the same light and field as r.", "The ratio of n³r to the clamped permittivity along the field is largest for about the same light and field as r."]}, "run_times": {"this_property": ["r²SCAN DFPT Raman tensors and χ⁽²⁾ with their ground state (18 atoms, 24 k-points, 162-point k-mesh for the density and further k-points of its own for the field's response): 3.4 min on 16 vCPUs (AMD EPYC).", "r²SCAN DFPT Γ-point phonons, permittivity and Born charges with their ground state (18 atoms, 40 k-points, further k-points of its own for the field's response): 95 s on 16 vCPUs (AMD EPYC).", "Together these used 80 vCPU-minutes."]}}